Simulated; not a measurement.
{"formula": "K2Pu2O7", "space_group": "C2/c", "property": "band gap", "method": {"name": "HSE06, without phonons or spin–orbit coupling", "program": "dft", "known_error": "We have no test on such magnets, and in our tests on four magnetic dioxides of actinides HSE06 missed the measured gap by 0.3 eV on average."}, "notes": ["The least direct gap is taken within one spin.", "HSE06's band edges were sought on its k-mesh, at points where the ground state's bands lie at or near their edges, and where its own levels pointed to a narrower gap. So a place that symmetry doesn't fix is usually taken from those bands, and is only rough.", "Spin–orbit coupling, which is left out, splits a partly filled f shell, and may change this gap markedly.", "Coordinates of k are in the reciprocal axes of the conventional cell.", "The remaining notes are on the crystal's structure and ground state.", "A partly filled 5f shell has several states in r²SCAN, and a calculation can end in one that is up to 0.1 eV per atom above the lowest, with another gap and another ranking of the magnetic orders. An order of the 5f electrons can distort a crystal far more here than it really does: in our tests it strained a cubic one by 3.5%.", "r²SCAN puts the filled 5f levels of plutonium too high and the empty ones too low, so the real gap may be much wider than r²SCAN's, as it was by 1.5 to 2 eV in our tests of three dioxides.", "r²SCAN can choose the wrong magnetic order, or give one to a crystal that really has none."], "caution": "The crystal's structure or ground state is in some doubt; see the notes after the results.", "structure": {"cell": {"a": 13.639, "b": 8.091, "c": 8.085, "beta": 125.67}, "sites": [["K", "4a", 0, 0, 0], ["K", "4c", 0.25, 0.25, 0], ["Pu", "4b", 0, 0.5, 0], ["Pu", "4d", 0.25, 0.25, 0.5], ["O", "4e", 0, 0.5787, 0.25], ["O", "8f", 0.1203, 0.3338, 0.1604], ["O", "8f", 0.1364, 0.319, 0.5849], ["O", "8f", 0.168, 0.0541, 0.4137]], "relaxed_in": "r²SCAN", "starting_structure": "a calculated one from the Alexandria database"}, "values": {"band_gap_eV": 2.03, "gap_type": "indirect", "valence_top_at": "near k = (0.67, 0, −0.67)", "conduction_bottom_at": "Γ", "least_direct_gap_eV": 2.08, "least_direct_gap_at": "Γ", "band_gap_with_spin_orbit_eV": null}, "ground_state": {"method": "r²SCAN", "program": "dft", "energy_above_hull_meV_per_atom": 40, "band_gap_eV": 0.54, "band_gap_with_spin_orbit_eV": 0.46, "magnetic_order": "ferromagnetic", "kind_of_order_is_decided_in_this_method": false}, "notes_on_the_results": {"notes": ["Both edges belong to the majority spin.", "HSE06 with spin–orbit coupling isn't set up here for magnets. The change that the coupling makes in r²SCAN would leave a gap of 1.95 eV, but what it does to this partly filled shell there needn't hold in HSE06.", "The remaining notes are on the crystal's structure and ground state.", "The crystal's relaxation began in space group Imma with 22 atoms in the primitive cell, and didn't keep that symmetry.", "The crystal lies 40 meV per atom above another structure of this formula, one built by analogy with a form of K₂U₂O₇, in space group P-1.", "The ground state's moments on plutonium are the spins alone, without the orbital moments that spin–orbit coupling brings. The real moments on plutonium, and their order, may be quite different, or they may vanish.", "The magnetic order is undecided, since an order that lay near or below parallel spins in rougher runs has no final run on this structure."]}, "run_times": {"this_property": ["HSE06 single point with band energies, 2 runs (22 atoms, 3×3×3 k-mesh, bands at 6 k-points, spin-polarised): 13 to 15 min each on 16 vCPUs (AMD EPYC).", "PBEsol+U single point, 2 runs (22 atoms, 2×2×2 k-mesh, spin-polarised): 26 to 32 s each on 4 vCPUs (AMD EPYC).", "PBEsol+U search for the lowest filling of the orbitals (22 atoms, 2×2×2 k-mesh, spin-polarised, light settings): 3.1 min on 4 vCPUs (Intel Xeon).", "Together these used 7.7 vCPU-hours."]}}